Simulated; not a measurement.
{"formula": "Sr2Pd5Zn5", "space_group": "Pmmm", "property": "optical response and colour of a metal", "method": {"name": "r²SCAN", "program": "dft", "known_error": "In our tests on 21 metals, its reflectance near 633 nm missed the measured one by 4 percentage points in the median, but by 19 to 28 in copper, TiN and AuAl₂, and in an earlier test by 38 in VN."}, "notes": ["The spectrum is that of independent particles, without local fields or spin–orbit coupling. The free electrons' damping isn't calculated, but taken as 0.1 eV. The transitions between bands are smeared by 0.1 eV, and their lifetimes, which would smooth peaks and dips, are left out.", "A reflectance is a flat surface's at normal incidence, and the colour is that of its mirror reflection in daylight. They and ε are means over polarisations. The film is free-standing and has that mean ε, and the sunlight is AM1.5G. The sphere is far smaller than the wavelength, and a value for a range is a mean over photon energy.", "The lowest plasmon is taken as the first energy at which ε₁ rises through zero with an ε₂ under 2, or under 5 if that zero is sharp. The strongest peak of energy loss can lie far higher."], "values": {"unscreened_plasma_energy_of_free_electrons_eV": 4.62, "least_unscreened_plasma_energy_over_polarisations_eV": 3.53, "polarisation_of_plasmon_and_onset": "along a", "lowest_plasmon_eV": 6.44, "interband_onset_eV": null, "reflectance_percent": {"450 nm": 51, "550 nm": 59, "633 nm": 65, "650 nm": 66}, "permittivity_at_633_nm": {"ε1": -10, "ε2": 12}, "interband_ε2": {"0.5 eV": 73, "0.75 eV": 51, "1 eV": 37, "1.25 eV": 22, "1.5 eV": 17, "2 eV": 11, "3 eV": 6.9, "5 eV": 4.1}, "plasmonic_quality_−ε1/ε2_at_633_nm": 0.84, "colour_CIELAB": {"L*": 82, "a*": 2, "b*": 8, "C*": 8}, "sunlight_absorbed_by_an_opaque_piece_percent": 33, "daylight_through_a_10_nm_film_percent": 37, "width_of_hyperbolic_range_eV": 0.0, "absorption_of_a_small_sphere_in_water_um2_per_um3": {"400 to 700 nm": 26, "700 to 1350 nm": 4.9}, "mean_interband_ε2_from_800_to_2500_nm": 37}, "structure": {"cell": {"a": 4.196, "b": 5.424, "c": 9.637}, "sites": [["Sr", "1a", 0, 0, 0], ["Sr", "1g", 0, 0.5, 0.5], ["Pd", "1d", 0.5, 0, 0.5], ["Pd", "2q", 0, 0, 0.3152], ["Pd", "2r", 0, 0.5, 0.1661], ["Zn", "1f", 0.5, 0.5, 0], ["Zn", "4v", 0.5, 0.25, 0.2541]], "relaxed_in": "r²SCAN", "starting_structure": "a calculated one from the Alexandria database"}, "ground_state": {"method": "r²SCAN", "program": "dft", "energy_above_hull_meV_per_atom": 27, "magnetic_order": "none"}, "notes_on_the_results": {"notes": ["The free electrons' plasma energy is 4.62 eV (6.1 along a, 3.5 along b and 3.7 along c). The plasmon is given for light polarised along a, where the crystal conducts best. With the transitions between bands, the lowest plasmon lies at 6.44 eV, where that polarisation's ε₁ rises through zero and ε₂, with the free electrons' part, is 1.8. By axis, the lowest plasmons are: 6.44 eV along a, none under 8 eV (a zero at 3.02 eV is too damped) along b and none under 8 eV (a zero at 6.04 eV is too damped) along c.", "For light polarised along a, the ε₂ of the transitions between bands is already over 1 at 0.3 eV, the lowest energy that is looked at, so no onset is given. A clear window, in which it stays under 1 just above the plasmon, is looked for only where the plasmon lies under 5 eV.", "At 633 nm, by axis, ε is −16 + 15i along a, −7.5 + 9.9i along b and −6.7 + 12i along c. Depending on the polarisation, it reflects 74% along a, 62% along b and 59% along c, a contrast of 15 points.", "The absorption of a small sphere of it in water has no strong, clear peak between 0.5 and 5 eV, but rises to 104 μm² per μm³ by 5 eV. The sphere's plasmon needs ε₁ near −3.5 and a small ε₂.", "From 3.02 eV to 3.80 eV, ε₁ is negative for one polarisation and positive for another, and that is the widest of several such stretches. But to count as hyperbolic it has to be larger in size than ε₂ in both, and no such range is 0.05 eV wide. Within that stretch it comes nearest at 3.56 eV, where ε is −5.0 + 5.6i along a, 0.97 + 7.3i along b and −0.80 + 6.2i along c."]}, "run_times": {"this_property": ["r²SCAN single point with independent-particle optics (12 atoms, 288 k-points, 144-point k-mesh for the optics, 187 bands, k·p interpolation between the k-points): 2.5 min on 4 vCPUs (AMD EPYC)."]}}